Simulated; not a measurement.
{"formula": "C18H10Br2N2O4", "space_group": "P2_1/c", "property": "band gap", "method": {"name": "HSE06, without phonons or spin–orbit coupling, but for the values that name the coupling", "program": "dft", "known_error": ""}, "notes": ["Coordinates of k are in the reciprocal axes of the conventional cell."], "structure": {"cell": {"a": 12.166, "b": 3.802, "c": 17.828, "beta": 113.06}, "sites": [["C", "4e", 0.0106, 0.1537, 0.0761], ["C", "4e", 0.0938, 0.009, 0.9707], ["C", "4e", 0.1091, 0.1802, 0.051], ["C", "4e", 0.2996, 0.524, 0.855], ["C", "4e", 0.3096, 0.6781, 0.7888], ["C", "4e", 0.3999, 0.5098, 0.9302], ["C", "4e", 0.4187, 0.6694, 0.2943], ["C", "4e", 0.4821, 0.1787, 0.1346], ["C", "4e", 0.4881, 0.1574, 0.5648], ["H", "4e", 0.2164, 0.0913, 0.3515], ["H", "4e", 0.2335, 0.6869, 0.7311], ["H", "4e", 0.2561, 0.1685, 0.9825], ["H", "4e", 0.3974, 0.0677, 0.1296], ["H", "4e", 0.4223, 0.5443, 0.2407], ["O", "4e", 0.1829, 0.024, 0.9479], ["O", "4e", 0.2034, 0.1671, 0.5889], ["N", "4e", 0.3906, 0.1433, 0.4953], ["Br", "4e", 0.029, 0.1532, 0.6775]], "relaxed_in": "r²SCAN+rVV10", "starting_structure": "a measured one from the Crystallography Open Database"}, "values": {"band_gap_eV": 1.93, "gap_type": "direct", "valence_top_at": "zone-boundary point k = (0.5, 0, 0)", "conduction_bottom_at": "zone-boundary point k = (0.5, 0, 0)", "least_direct_gap_eV": 1.93, "band_gap_with_spin_orbit_eV": 1.92}, "ground_state": {"method": "r²SCAN+rVV10", "program": "dft", "energy_above_hull_meV_per_atom": 320, "band_gap_eV": 1.31, "magnetic_order": "none"}, "notes_on_the_results": {"notes": ["The gap with spin–orbit coupling is HSE06's, less the 0.01 eV that the coupling takes from the gap in r²SCAN on this structure.", "The remaining notes are on the crystal's structure and ground state.", "The crystal's relaxation began in space group P2_1 with 72 atoms in the primitive cell, and ended within 0.03 Å of the higher symmetry of space group P2_1/c."]}, "run_times": {"this_property": ["HSE06 single point with band energies (72 atoms, 21 k-points, bands at 8 k-points): 62 s on 32 vCPUs (AMD EPYC).", "r²SCAN single point, 2 runs (72 atoms): 19 s (18 k-points) and 22 s (60 k-points) on 16 vCPUs.", "r²SCAN single point with band energies, 2 runs (72 atoms, 18 k-points): 43 s (bands at 29 k-points) and 56 s (bands at 39 k-points) on 16 vCPUs (Intel Xeon).", "r²SCAN+SOC single point with band energies (72 atoms, 18 k-points, with a search for the band edges over many further k-points): 34 s on 16 vCPUs (AMD EPYC).", "Together these used 79 vCPU-minutes.", "Of these, the runs added for a study of the band edges with spin–orbit coupling (methods run: r²SCAN, r²SCAN+SOC) used 46 vCPU-minutes.", "A calculation may also rest on runs that weren't added for it."]}}